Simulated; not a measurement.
{"material": "amorphous Al₇₇Si₂₃ oxide", "nominal_atomic_percent": {"Al": 29.45, "O": 61.76, "Si": 8.8}, "how_its_cells_were_made": "The learned potential PET-MAD-S 1.6 cooled 6 melts of about 102 atoms (starting temperature 3600 to 4400 K) at 79 to 97 K/ps, with its pressure corrected to DFT's, to 45% of their starting temperature, and then to 300 K in a few ps. VASP, in r²SCAN+rVV10 without spin, then relaxed each glass's atoms and volume at 0 K. Springs kept the hot anions from pairing. So fast a quench leaves more disorder than a real glass has, and the composition may really crystallise or unmix.", "cell": "Number 2 of 6. One cell's values scatter about the glass's.", "atoms_in_the_cell": {"Al": 30, "O": 63, "Si": 9}, "structure": {"method": "A learned potential's quench, last relaxed in r²SCAN+rVV10 by our DFT code.", "cubic_cell_side_angstrom": 10.518, "positions_angstrom": {"Al": [[2.53, 5.12, 2.48], [9.8, 9.8, 7.9], [6.53, 2.74, 7.33], [3.31, 1.19, 8.12], [8.26, 6.24, 0.07], [3.71, 3.19, 10.46], [2.25, 8.94, 9.32], [5.94, 7.75, 5.08], [4.35, 8.55, 7.12], [10.29, 7.15, 8.46], [9.81, 0.26, 4.79], [5.14, 3.23, 2.03], [4.8, 0.43, 0.21], [7.64, 6.16, 7.44], [5.63, 7.22, 9.47], [4.94, 5.49, 6.94], [8.92, 8.08, 5.75], [0.65, 6.85, 0.92], [8.27, 0.46, 0.13], [3.58, 8.25, 1.12], [5.24, 0.48, 6.22], [10.33, 0.56, 2.03], [6.78, 10.04, 8.63], [1.99, 9.72, 3.12], [1.25, 3.99, 10.47], [4.66, 0.24, 3.12], [2.87, 5.83, 8.37], [7.49, 4.56, 2.46], [8.74, 7.07, 2.97], [3.47, 3.32, 5.95]], "O": [[6.43, 0.04, 10.28], [6.23, 10.02, 2.78], [1.93, 8.26, 4.08], [3.59, 6.55, 2.15], [8.25, 8.57, 3.88], [8.71, 10.17, 1.7], [6.63, 3.03, 3.07], [0.22, 10.11, 3.47], [4.67, 2.27, 6.97], [4.73, 7.03, 6.16], [1.93, 2.38, 0.23], [0.57, 8.75, 8.66], [7.2, 2.67, 5.71], [9.2, 5.5, 7.81], [5.75, 8.61, 8.36], [2.77, 4.47, 9.63], [7.23, 6.55, 9.21], [5.8, 5.08, 2.16], [2.23, 2.2, 7.14], [2.69, 0.71, 3.81], [7.87, 7.12, 1.47], [10.17, 1.01, 0.21], [0.53, 1.47, 5.28], [7.91, 4.54, 0.62], [8.5, 10.09, 9.08], [2.38, 3.16, 4.57], [6.5, 4.79, 7.1], [10.46, 3.82, 9.4], [7.39, 7.14, 5.93], [3.82, 9.48, 10.34], [2.0, 7.82, 0.31], [3.49, 3.8, 1.76], [7.81, 2.04, 0.72], [8.34, 0.67, 4.0], [8.5, 5.43, 3.47], [0.54, 2.07, 2.76], [5.24, 7.42, 0.7], [5.79, 7.32, 3.44], [6.55, 0.73, 7.4], [1.47, 10.43, 1.35], [10.39, 0.98, 7.75], [1.98, 0.28, 9.22], [10.19, 7.11, 5.05], [3.67, 9.37, 2.48], [7.34, 3.03, 8.83], [3.01, 7.8, 8.16], [4.15, 1.68, 9.59], [9.49, 9.73, 6.1], [1.22, 5.2, 1.21], [5.41, 9.32, 5.65], [4.9, 3.84, 4.88], [1.05, 5.85, 8.11], [9.01, 7.93, 7.58], [9.93, 6.71, 10.19], [3.33, 4.8, 6.92], [0.09, 3.54, 6.78], [4.66, 6.0, 8.69], [5.56, 3.42, 0.26], [3.83, 10.31, 7.22], [1.64, 5.65, 3.85], [4.67, 1.42, 1.74], [0.0, 7.29, 2.51], [5.26, 1.27, 4.55]], "Si": [[0.89, 7.06, 4.0], [7.77, 9.99, 3.08], [5.24, 6.58, 2.17], [1.28, 0.9, 0.04], [1.59, 1.93, 3.97], [10.46, 4.56, 7.99], [7.18, 3.21, 10.38], [0.63, 2.02, 6.85], [6.08, 2.75, 4.61]]}}, "density": {"method": "The volume that VASP's r²SCAN+rVV10 gave after the learned potential's quench.", "known_error": "It was 4% from the measured density (root mean square) in 45 oxide glasses and dense films.", "g_per_cm3": 2.95}, "thermal_conductivity": {"method": "Calculated by the harmonic theory of Allen and Feldman, in r²SCAN+rVV10 without spin, by our plane-wave PAW DFT code. That relaxed the cell's atoms again at its volume, to 0.003 eV/Å, and found its force constants by perturbation theory, at 500 eV and Γ. They were interpolated to 4×4×4 wavevectors, with the long-ranged forces of the Born charges. A mode's diffusivity sums its couplings to the others by the heat flux, and we gave that sum's delta function a Gaussian's standard deviation of 1.5 meV, which is four spacings of the lower half of the modes. The modes have Bose–Einstein statistics, and the structure is frozen at every temperature. Anharmonicity, the long free paths of sound waves, any electrons' heat and a film's interfaces are left out.", "known_error": "It usually reads low, and it failed its check on films. For about 55 bulk oxide glasses at room temperature, it gave a median 0.8 of the measured value, and 0.65 to 1.1 for eight in ten. About a quarter of those were measured as diffusivities, which we multiplied by our own heat capacities. For 19 oxide and nitride films the median was 0.8 too, but that range was 0.5 to 1.6, and it predicted the changes between one laboratory's films no better than assuming none. In–Zn and In–Ga–Zn oxides read 0.45 to 0.75, and no oxide of Hf or Zr could be checked. Other temperatures are nearly unchecked, and the cold values can be much lower still, as Si₃N₄'s was at 100 K.", "at_300_k_w_per_m_k": 1.23, "along_x_y_and_z_at_300_k_w_per_m_k": [1.22, 1.29, 1.16], "by_temperature_w_per_m_k": {"100 K": 0.488, "150 K": 0.758, "200 K": 0.963, "250 K": 1.11, "300 K": 1.23, "400 K": 1.37, "500 K": 1.46, "600 K": 1.51}}, "dielectric_response": {"method": "Perturbation theory in r²SCAN+rVV10 by our DFT code, on a shifted 2×2×2 mesh, with the ions' part from the harmonic modes at Γ. One soft mode can dominate that part in a cell.", "known_error": "These weren't themselves checked against measurements. In 356 oxide cells both constants were a median 2% above those of a method in VASP, whose static constant erred by about 25% against measured oxides. That one was 1.6 to 1.8 times too high for five of nine films with much La or Zr, and only 0.4 to 0.6 of the four highest measured constants, those of Nb₂O₅, SrTa₂O₆, LaLuO₃ and a bismuth borate.", "electronic_dielectric_constant": 2.65, "static_dielectric_constant": 8.79, "mean_born_charges_e": {"Al": 2.76, "O": -1.76, "Si": 3.12}}, "run_times": ["r²SCAN+rVV10 relaxation, perturbation theory with a field and Allen–Feldman sums in our DFT code (102 atoms): 322 s on 16 vCPUs (AMD EPYC)."]}